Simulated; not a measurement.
{"formula": "MnRhTeO6", "space_group": "P-31c", "property": "electric field gradients and quadrupole couplings", "method": {"name": "r²SCAN+U (U = 1.7 eV on Mn)", "program": "dft", "known_error": "These runs use the DFT code's usual PAW data, as the ground state did."}, "notes": ["The gradients are for atoms at rest. Vzz is the tensor's principal value of largest size. A coupling is the size of eQVzz/h, for the isotope's tabulated quadrupole moment Q (Stone, IAEA, INDC(NDS)-0833, 2021).", "Spin–orbit coupling is left out, which can move the gradients at and beside Te. In our tests it moved some heavy elements' by next to nothing, and Bi's in Bi₂Se₃ by over half.", "The gradients are those of the magnetic state, whose order, uneven filling of the orbitals or slight distortion can give a site a gradient or an asymmetry that the structure's symmetry forbids. Where it makes a site's atoms differ, the largest is given. An NQR line leaves out the hyperfine field of that order, which would split it.", "The remaining notes are on the crystal's structure and ground state.", "The magnetic orders were compared without spin–orbit coupling, which is strong on Rh, and can change which is lowest.", "r²SCAN+U can choose the wrong magnetic order, or give one to a crystal that really has none."], "caution": "Some of these results are doubtful; see the notes after them.", "structure": {"cell": {"a": 5.114, "c": 9.011}, "sites": [["Mn", "2b", 0, 0, 0], ["Rh", "2c", "1/3", "2/3", 0.25], ["Te", "2d", "2/3", "1/3", 0.25], ["O", "12i", 0.0075, 0.3564, 0.6321]], "relaxed_in": "r²SCAN+U (U = 1.7 eV on Mn)", "starting_structure": "a calculated one from the Alexandria database"}, "values": {"sites": {"Mn": {"Vzz_1e21_V_per_m2": -0.1, "asymmetry": 0.0, "Vzz_axis": "along c", "isotope": "55Mn", "quadrupole_coupling_size_MHz": 0.832, "highest_NQR_line_MHz": 0.25}, "Rh": {"Vzz_1e21_V_per_m2": -4.29, "asymmetry": 0.0}, "Te": {"Vzz_1e21_V_per_m2": 5.38, "asymmetry": 0.0}, "O": {"Vzz_1e21_V_per_m2": -12.0, "asymmetry": 0.43, "isotope": "17O", "quadrupole_coupling_size_MHz": 7.4, "highest_NQR_line_MHz": 2.15}}}, "ground_state": {"method": "r²SCAN+U", "program": "dft", "energy_above_hull_meV_per_atom": 33, "magnetic_order": "ferrimagnetic"}, "notes_on_the_results": {"notes": ["At Mn, a coarser mesh of k-points changes the gradient by 24%.", "By Löwdin's projections in the DFT code, Mn's d orbitals hold 5.08 electrons, and dxy + dx²−y² − (dxz + dyz)/2 − dz² is −0.01, with z along the axis of Vzz. These counts move charge from anions to cations, so they compare only between sites with like neighbours, and to about 0.03 electron. A positive imbalance makes Vzz more positive, but uneven p orbitals, which aren't counted, often outweigh it.", "At Rh, Te and O, a coarser mesh of k-points may change the gradient by up to a quarter, or by 0.04 × 10²¹ V/m² where it is small.", "The remaining notes are on the crystal's structure and ground state.", "The electrons with a U may settle in several states, and this is the lowest that a search found in this cell.", "The crystal comes out as a metal with its U, which suits insulators: a U favours moments, and an order of charges or orbitals that would open a gap can be missed."]}, "run_times": {"this_property": ["r²SCAN+U single point with electric field gradients (18 atoms, 882 k-points, spin-polarised): 1.8 min on 16 vCPUs (Intel Xeon).", "r²SCAN+U single point with electric field gradients on a coarser k-mesh as a check (18 atoms, 432 k-points, spin-polarised): 46 s on 16 vCPUs (Intel Xeon).", "r²SCAN+U single point (18 atoms, 432 k-points, spin-polarised): 70 s on 16 vCPUs (AMD EPYC).", "Together these used 59 vCPU-minutes."]}}